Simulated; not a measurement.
{"formula": "ZrO2", "space_group": "Pbca", "property": "dielectric response", "method": {"name": "r²SCAN perturbation theory, at 0 K", "program": "dft", "known_error": "In our tests against measurements, in r²SCAN, electronic permittivities over 5, in transition metals' compounds, were typically 16% too high (12 crystals), and static ones from 20 to 40 were 16% off (20, mostly measured at room temperature)."}, "notes": ["The indices and the reflectance, at normal incidence, hold well below the gap and above the vibrations, and the polarisability is by Clausius and Mossotti's relation. A single permittivity is a mean over directions, and the single index and the reflectance follow from the mean electronic permittivity. The principal indices are listed lowest first, and the birefringence is their spread.", "Tensors have x along a and y in the plane of a and b, and a Born tensor is that of the atom at its site's listed position, with a row for each direction of the field. An element's sites are numbered in the structure's order.", "The listed frequencies are harmonic, at Γ and transverse, with each degenerate set given once. Stability away from Γ wasn't calculated.", "The remaining notes are on the crystal's structure and ground state.", "The gap in r²SCAN is typically 20 to 30% too narrow, by our tests."], "values": {"static_permittivity": 24.4, "electronic_permittivity": 5.08, "ionic_permittivity": 19.3, "refractive_index": 2.25, "principal_refractive_indices": [2.219, 2.256, 2.286], "birefringence": 0.067, "reflectance_below_the_gap": 0.148, "electronic_polarisability_Å3_per_formula_unit": 4.66, "static_permittivity_tensor": [[22.4, 0, 0], [0, 27.8, 0], [0, 0, 23.0]], "electronic_permittivity_tensor": [[4.92, 0, 0], [0, 5.23, 0], [0, 0, 5.09]], "born_charges_e": [{"site": "Zr", "mean": 5.39, "tensor": [[5.06, 0.31, -0.07], [0.05, 5.65, 0.41], [-0.14, -0.03, 5.45]]}, {"site": "O1", "mean": -2.66, "tensor": [[-2.58, 0.02, -0.34], [0.12, -2.59, 0.05], [-0.3, 0.02, -2.81]]}, {"site": "O2", "mean": -2.73, "tensor": [[-2.48, -0.64, 0.33], [-0.67, -3.07, -0.86], [0.32, -1.08, -2.64]]}], "infrared_active_frequencies_cm-1": [103, 167, 181, 243, 248, 252, 272, 276, 294, 322, 332, 345, 362, 364, 388, 396, 397, 449, 505, 533, 582, 650, 674, 712], "permittivity_that_each_adds": [0.42, 0.0, 1.98, 0.03, 0.71, 4.04, 2.25, 0.05, 0.63, 1.0, 0.95, 1.85, 2.17, 1.02, 0.82, 0.63, 0.1, 0.15, 0.28, 0.09, 0.06, 0.0, 0.01, 0.1], "other_optical_frequencies_cm-1": [117, 136, 144, 168, 173, 174, 178, 188, 197, 202, 211, 226, 254, 256, 286, 296, 300, 301, 307, 310, 312, 335, 341, 354, 361, 398, 405, 414, 433, 437, 475, 482, 489, 539, 540, 554, 554, 556, 588, 594, 628, 673, 680, 712, 786], "highest_polar_longitudinal_frequency_cm-1": 787}, "measured": ["Measured on ZrO2 (phase not stated): electronic permittivity 4.8 (refractive index squared).", "Measured on ZrO2 (monoclinic, P21/c): highest zone-centre phonon 753 cm⁻¹ (powder, Raman spectroscopy).", "Measured on ZrO2 (monoclinic, P21/c): highest zone-centre phonon 757 cm⁻¹ (highest Raman-active mode, Raman spectroscopy).", "Measured on ZrO2 (cubic, Fm-3m): refractive index 2.2536 (at 361.051 nm, 298 K, yttria-stabilised cubic zirconia).", "Measured on ZrO2 (phase not stated): refractive index 2.19 (average index).", "Measured on ZrO2 (baddeleyite, P21/c): size of the birefringence 0.07 (greatest minus least index).", "Measured on ZrO2 (baddeleyite, P21/c): size of the birefringence 0.07 (single crystal, at 589 nm).", "Measured on ZrO2 (phase not stated): static permittivity 24.", "Measured on ZrO2 (phase not stated): static permittivity 25 (approximate value).", "Measured on ZrO2 (phase not stated): static permittivity 25 (gate dielectric).", "Measured on ZrO2 (fluorite, Fm-3m): zone-centre LO phonon 680 cm⁻¹."], "structure": {"cell": {"a": 5.099, "b": 10.092, "c": 5.27}, "sites": [["Zr", "8c", 0.247, 0.1155, 0.0342], ["O", "8c", 0.0022, 0.0222, 0.7388], ["O", "8c", 0.1277, 0.7104, 0.3742]], "relaxed_in": "r²SCAN", "starting_structure": "a calculated one from the Materials Project"}, "ground_state": {"method": "r²SCAN", "program": "dft", "energy_above_hull_meV_per_atom": 13, "magnetic_order": "none"}, "notes_on_the_results": {"notes": ["Of the 19.3 that the ions add to the mean permittivity, 4.04 comes from the vibration at 252 cm⁻¹ (kinetic energy 79% O and 21% Zr), 2.25 from that at 272 cm⁻¹ (64% O and 36% Zr) and 2.17 from that at 362 cm⁻¹ (89% O and 11% Zr). The lowest vibration that adds 0.1 or more is at 103 cm⁻¹ (79% Zr and 21% O), and adds 0.42. The polar vibrations' mean frequency, weighted by what each adds and taken over inverse squares, is 261 cm⁻¹.", "The lowest optical vibration's kinetic energy is 79% Zr and 21% O, and the highest one's 89% O and 11% Zr.", "The structure's symmetry forbids piezoelectricity.", "The remaining notes are on the crystal's structure and ground state.", "The crystal lies 13 meV per atom above another structure of this formula, a measured one (COD 2300296) in space group P2_1/c."]}, "run_times": {"this_property": ["r²SCAN DFPT Γ-point phonons, permittivity and Born charges with their ground state (24 atoms, 48 k-points): 9.2 min on 16 vCPUs (AMD EPYC)."]}}